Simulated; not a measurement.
{"material": "amorphous Sn₅₇In₂₀Ga₁₄Zn₉ oxide", "nominal_atomic_percent": {"Ga": 5.11, "In": 7.3, "O": 63.5, "Sn": 20.8, "Zn": 3.28}, "how_its_cells_were_made": "The learned potential PET-MAD-S 1.6 cooled 6 melts of about 97 atoms (starting temperature 3300 to 3700 K) at 72 to 81 K/ps, with its pressure corrected to DFT's, to 45% of their starting temperature, and then to 300 K in a few ps. VASP, in r²SCAN+rVV10 without spin, then relaxed each glass's atoms and volume at 0 K. Springs kept the hot anions from pairing. So fast a quench leaves more disorder than a real glass has, and the composition may really crystallise or unmix.", "cell": "Number 5 of 6. One cell's values scatter about the glass's.", "atoms_in_the_cell": {"Ga": 5, "In": 7, "O": 61, "Sn": 20, "Zn": 3}, "structure": {"method": "A learned potential's quench, last relaxed in r²SCAN+rVV10 by our DFT code.", "cubic_cell_side_angstrom": 10.613, "positions_angstrom": {"Ga": [[2.71, 8.39, 2.79], [1.29, 4.52, 8.68], [2.36, 6.82, 5.78], [10.44, 7.35, 9.3], [3.34, 1.74, 3.66]], "In": [[4.77, 5.87, 8.75], [2.17, 5.97, 0.88], [7.98, 10.06, 4.19], [3.22, 4.05, 6.3], [5.63, 1.9, 5.85], [7.77, 0.91, 1.0], [0.06, 0.07, 9.99]], "O": [[9.15, 7.66, 0.05], [10.06, 2.16, 2.19], [9.48, 6.95, 7.84], [4.0, 9.73, 9.74], [9.13, 9.79, 8.9], [6.67, 2.61, 0.47], [3.16, 4.15, 1.56], [9.22, 1.7, 10.32], [2.45, 8.38, 4.66], [0.94, 5.95, 9.73], [1.51, 8.02, 7.12], [2.65, 5.34, 4.62], [4.05, 8.78, 6.96], [2.22, 2.2, 6.64], [2.07, 10.31, 2.38], [6.61, 6.49, 1.71], [4.35, 1.6, 10.07], [8.55, 4.45, 10.18], [9.09, 9.34, 6.01], [1.54, 2.0, 3.91], [10.35, 9.32, 3.68], [5.67, 4.01, 2.34], [9.94, 10.22, 1.32], [7.26, 1.59, 8.24], [0.14, 3.31, 9.45], [0.75, 4.44, 6.93], [6.81, 9.35, 7.93], [5.27, 3.79, 6.93], [0.97, 8.74, 9.8], [5.7, 5.83, 4.43], [10.03, 3.86, 4.79], [1.83, 1.08, 10.44], [3.28, 5.96, 7.18], [3.41, 7.01, 9.91], [8.32, 4.32, 7.29], [6.99, 0.34, 5.8], [9.64, 1.19, 4.55], [5.36, 4.67, 10.28], [1.2, 7.64, 1.9], [0.37, 6.7, 5.23], [4.19, 0.51, 4.77], [6.11, 7.32, 9.83], [6.53, 8.44, 4.69], [4.1, 1.51, 2.02], [6.13, 6.46, 7.22], [6.71, 10.14, 10.55], [4.43, 1.0, 7.45], [9.8, 1.67, 7.32], [4.15, 3.19, 4.49], [7.91, 8.76, 2.56], [0.57, 4.85, 1.73], [8.49, 4.12, 2.2], [4.18, 9.08, 1.8], [2.07, 10.52, 8.04], [8.15, 6.05, 5.27], [7.12, 3.18, 4.98], [9.29, 6.61, 2.96], [3.66, 6.69, 2.31], [1.16, 0.01, 5.55], [7.51, 1.14, 3.0], [2.93, 3.7, 8.78]], "Sn": [[3.06, 10.46, 6.24], [6.68, 4.88, 6.01], [3.41, 0.04, 0.82], [4.68, 3.06, 0.79], [8.56, 2.76, 3.67], [7.35, 6.94, 3.51], [4.18, 4.98, 3.29], [5.93, 8.29, 6.52], [7.59, 8.58, 9.7], [7.02, 4.68, 0.91], [0.34, 8.77, 5.55], [0.41, 2.18, 5.72], [9.74, 5.56, 6.44], [9.85, 8.24, 1.94], [10.04, 3.58, 0.77], [2.85, 1.69, 8.69], [8.35, 0.13, 7.28], [2.69, 8.58, 8.76], [0.37, 0.55, 2.97], [8.73, 2.93, 8.71]], "Zn": [[0.08, 5.38, 3.52], [5.04, 7.61, 0.86], [5.69, 0.44, 9.04]]}}, "density": {"method": "The volume that VASP's r²SCAN+rVV10 gave after the learned potential's quench.", "known_error": "It was 4% from the measured density (root mean square) in 45 oxide glasses and dense films.", "g_per_cm3": 6.53}, "thermal_conductivity": {"method": "Calculated by the harmonic theory of Allen and Feldman, in r²SCAN+rVV10 without spin, by our plane-wave PAW DFT code. That relaxed the cell's atoms again at its volume, to 0.003 eV/Å, and found its force constants by perturbation theory, at 500 eV and Γ. They were interpolated to 4×4×4 wavevectors, with the long-ranged forces of the Born charges. A mode's diffusivity sums its couplings to the others by the heat flux, and we gave that sum's delta function a Gaussian's standard deviation of 1.1 meV, which is four spacings of the lower half of the modes. The modes have Bose–Einstein statistics, and the structure is frozen at every temperature. Anharmonicity, the long free paths of sound waves, any electrons' heat and a film's interfaces are left out.", "known_error": "It usually reads low, and it failed its check on films. For about 55 bulk oxide glasses at room temperature, it gave a median 0.8 of the measured value, and 0.65 to 1.1 for eight in ten. About a quarter of those were measured as diffusivities, which we multiplied by our own heat capacities. For 19 oxide and nitride films the median was 0.8 too, but that range was 0.5 to 1.6, and it predicted the changes between one laboratory's films no better than assuming none. In–Zn and In–Ga–Zn oxides read 0.45 to 0.75, and no oxide of Hf or Zr could be checked. Other temperatures are nearly unchecked, and the cold values can be much lower still, as Si₃N₄'s was at 100 K.", "at_300_k_w_per_m_k": 0.781, "along_x_y_and_z_at_300_k_w_per_m_k": [0.733, 0.811, 0.799], "by_temperature_w_per_m_k": {"100 K": 0.413, "150 K": 0.556, "200 K": 0.658, "250 K": 0.73, "300 K": 0.781, "400 K": 0.844, "500 K": 0.878, "600 K": 0.899}}, "dielectric_response": {"method": "Perturbation theory in r²SCAN+rVV10 by our DFT code, on a shifted 2×2×2 mesh, with the ions' part from the harmonic modes at Γ. One soft mode can dominate that part in a cell.", "known_error": "These weren't themselves checked against measurements. In 356 oxide cells both constants were a median 2% above those of a method in VASP, whose static constant erred by about 25% against measured oxides. That one was 1.6 to 1.8 times too high for five of nine films with much La or Zr, and only 0.4 to 0.6 of the four highest measured constants, those of Nb₂O₅, SrTa₂O₆, LaLuO₃ and a bismuth borate.", "electronic_dielectric_constant": 4.25, "static_dielectric_constant": 15.3, "mean_born_charges_e": {"Ga": 2.97, "In": 3.38, "O": -2.08, "Sn": 4.07, "Zn": 2.39}}, "run_times": ["r²SCAN+rVV10 relaxation, perturbation theory with a field and Allen–Feldman sums in our DFT code (96 atoms): 544 s on 16 vCPUs (AMD EPYC)."]}